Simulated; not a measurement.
{"formula": "SrYAgF6", "space_group": "P-31c", "property": "effective masses", "method": {"name": "r²SCAN without spin–orbit coupling or phonons, as the bare bands' conductivity masses, averaged over each edge's carriers at 300 K", "program": "The DFT code and BoltzTraP2 26.3.1", "known_error": "We have no test on bands as narrow as its holes', whose masses depend strongly on the functional, and whose real carriers often hop as small polarons, while in our tests the electrons' masses of 12 semiconductors were 8% off HSE06's."}, "notes": ["A carrier's mass is the harmonic mean over directions.", "The distance to the next band is the least at one k-point, among the states within 0.1 eV of the edge.", "Spin–orbit coupling splits a degenerate valence top, and can make the holes' density-of-states mass lighter.", "Values are capped at 50 mₑ. A heavier mass is only rough, and the interpolation's noise can make it far too light.", "The remaining notes are on the crystal's structure and ground state.", "r²SCAN puts Cu's and Ag's filled d levels too high, so such a compound's gap is typically 1 to 2 eV too narrow, and can close."], "values": {"electron_mass_mₑ": 0.65, "electron_masses_by_direction_mₑ": {"in the ab plane": 0.63, "along c": 0.69}, "electron_density_of_states_mass_mₑ": 0.64, "effective_density_of_conduction_states_at_300_K_per_cm3": 1.3e+19, "conduction_bottom_at": "Γ", "distance_to_the_next_conduction_band_eV": 0.9, "hole_mass_mₑ": "over 50", "hole_masses_by_direction_mₑ": {"in the ab plane": "over 50", "along c": "over 50"}, "hole_density_of_states_mass_mₑ": "over 50", "valence_top_at": "Γ", "distance_to_the_next_valence_band_eV": 0.0}, "structure": {"cell": {"a": 5.956, "c": 10.329}, "sites": [["Ag", "2c", "1/3", "2/3", 0.25], ["Sr", "2b", 0, 0, 0], ["Y", "2d", "2/3", "1/3", 0.25], ["F", "12i", 0.0369, 0.3537, 0.6333]], "relaxed_in": "r²SCAN", "starting_structure": "a calculated one from the Alexandria database"}, "ground_state": {"method": "r²SCAN", "program": "dft", "energy_above_hull_meV_per_atom": 129, "magnetic_order": "none"}, "notes_on_the_results": {"notes": ["Holes, whose edge lies at Γ: 160 mₑ in the ab plane and 140 along c, with a harmonic mean of 150. Their density-of-states mass, with all bands and valleys, is 51 mₑ. Two bands meet at the edge.", "The interpolation failed our checks on a uniform k-mesh of 196 points, so these masses are from one of 1,568, with any finer points near the band edges."]}, "run_times": {"this_property": ["r²SCAN single point with band energies (18 atoms, 48 k-points, bands at 28 k-points): 22 s on 4 vCPUs (AMD EPYC).", "r²SCAN single point with band energies, 15 runs (18 atoms, 48 k-points): from 9 s (bands at 72 k-points) to 27 s (bands at 320 k-points) on 16 vCPUs (AMD EPYC), summing to 4.6 min.", "BoltzTraP2, band interpolation and Boltzmann transport, 2 runs (18 atoms, 6 bands): 5 s (115 irreducible k-points) and 9 s (275 irreducible k-points) on 4 vCPUs (AMD EPYC).", "BoltzTraP2, band interpolation and Boltzmann transport (18 atoms, 6 bands, 820 irreducible k-points): 2.6 min on 32 vCPUs (Intel Xeon).", "Together these used 2.6 vCPU-hours."]}}